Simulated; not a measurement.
{"formula": "Ca2Ir2Sn3", "space_group": "C2/m", "property": "electric field gradients and quadrupole couplings", "method": {"name": "r²SCAN", "program": "dft", "known_error": "These runs use's own PAW data, which differ from the ground state's."}, "notes": ["The gradients are for atoms at rest. Vzz is the tensor's principal value of largest size. A coupling is the size of eQVzz/h, for the isotope's tabulated quadrupole moment Q (Stone, IAEA, INDC(NDS)-0833, 2021). A site's number counts its element's sites in the structure's order.", "Spin–orbit coupling is left out, which can move the gradients at and beside Ir and Sn. In our tests it moved some heavy elements' by next to nothing, and Bi's in Bi₂Se₃ by over half."], "caution": "Some of these results are doubtful; see the notes after them.", "values": {"sites": {"Ca": {"Vzz_1e21_V_per_m2": -3.52, "asymmetry": 0.36, "isotope": "43Ca", "quadrupole_coupling_size_MHz": 3.47, "highest_NQR_line_MHz": 0.734}, "Ir": {"Vzz_1e21_V_per_m2": 7.36, "asymmetry": 0.1, "Vzz_axis": "at 87° to its shortest bond (to Sn)", "isotope": "191Ir", "quadrupole_coupling_size_MHz": 145, "highest_NQR_line_MHz": 72.7}, "Sn1": {"Vzz_1e21_V_per_m2": 24.9, "asymmetry": 0.97}, "Sn2": {"Vzz_1e21_V_per_m2": 14.4, "asymmetry": 0.48}}}, "structure": {"cell": {"a": 10.737, "b": 4.322, "c": 7.488, "beta": 115.5}, "sites": [["Ca", "4i", 0.3487, 0, 0.2105], ["Ir", "4i", 0.3714, 0, 0.7874], ["Sn", "2a", 0, 0, 0], ["Sn", "4i", 0.1323, 0, 0.4531]], "relaxed_in": "r²SCAN", "starting_structure": "a calculated one from the Alexandria database"}, "ground_state": {"method": "r²SCAN", "program": "dft", "energy_above_hull_meV_per_atom": 58, "magnetic_order": "none"}, "notes_on_the_results": {"notes": ["By Löwdin's projections in the DFT code, Ir's d orbitals hold 8.26 electrons, and dxy + dx²−y² − (dxz + dyz)/2 − dz² is −0.15, with z along the axis of Vzz. These counts move charge from anions to cations, so they compare only between sites with like neighbours, and to about 0.03 electron. A positive imbalance makes Vzz more positive, but uneven p orbitals, which aren't counted, often outweigh it.", "The gradient at Ir is less sure than the known error says.", "At Ca, Sn1 and Sn2, a coarser mesh of k-points may change the gradient by up to a quarter, or by 0.04 × 10²¹ V/m² where it is small.", "Where the asymmetry is near 1, Vzz's sign and axis say little."]}, "run_times": {"this_property": ["r²SCAN single point with electric field gradients (7 atoms, 2,673 k-points): 34 s on 16 vCPUs (Intel Xeon).", "r²SCAN single point with electric field gradients on a coarser k-mesh as a check (7 atoms, 1,344 k-points): 3.5 min on 4 vCPUs (Intel Xeon).", "r²SCAN single point (7 atoms, 525 k-points): 37 s on 4 vCPUs (Intel Xeon).", "Together these used 25 vCPU-minutes."]}}